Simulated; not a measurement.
{"formula": "IrAsO4", "space_group": "I4_1md", "property": "Bader charges", "method": {"name": "r²SCAN, with Bader's analysis of the density", "program": "our DFT code", "known_error": "In our tests on over 100 crystals, our DFT code's and VASP's mean charges of an element differed by 0.01 e in the median, and by about 0.3 e at most, in perchlorates, where our DFT code's match a calculation with all the electrons."}, "notes": ["Sites are numbered by element in the order of the structure's list, and are given only where an element's atoms differ by 0.05 e or more.", "A Bader charge is not an oxidation state: in a salt it's usually smaller, and in an alloy it also counts how the atoms share the space.", "Our own script averages the atoms' charges, and gives any maximum of the density on a bond between two like atoms of a non-metal or metalloid to those atoms.", "Electrons between the atoms, as in an electride, count as an atom's unless the density has a maximum there.", "The values leave out spin–orbit coupling."], "values": {"mean_charges_e": {"Ir": 1.66, "As": 2.66, "O": -1.08}, "charges_of_unlike_sites_e": {"O1": -1.05, "O2": -1.1}, "mean_basin_volumes_Å3": {"Ir": 12.8, "As": 6.9, "O": 10.5}}, "structure": {"cell": {"a": 6.388, "c": 6.035}, "sites": [["Ir", "4a", 0, 0, 0], ["As", "4a", 0, 0, 0.4902], ["O", "8b", 0, 0.1872, 0.2608], ["O", "8b", 0, 0.1906, 0.7271]], "relaxed_in": "r²SCAN", "starting_structure": "a calculated one from the Alexandria database"}, "ground_state": {"method": "r²SCAN", "program": "our DFT code", "energy_above_hull_meV_per_atom": 100, "magnetic_order": "none"}, "notes_on_the_results": {"notes": ["The remaining notes are on the crystal's structure and ground state.", "Spin–orbit coupling takes the ground state's density of states at the Fermi level from 0.28 to 0.18 per eV per atom."]}, "run_times": {"this_property": ["Our DFT code, r²SCAN single point with Bader charges (12 atoms, 9×9×9 k-mesh): 31 s on 4 vCPUs (AMD EPYC)."]}}